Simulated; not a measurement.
{"formula": "Rb6Si2O7", "space_group": "P2_1/c", "property": "infrared spectrum", "method": {"name": "r²SCAN, from the harmonic vibrations at Γ and the Born charges", "program": "dft", "known_error": "In our tests of r²SCAN on 200 measured infrared and Raman lines of 41 crystals, half of the frequencies were within 1.6% and nine in ten within 7%, soft ones worst, but no intensity was compared with a measurement."}, "notes": ["By symmetry, the optical modes are 21Ag + 21Bg, seen in Raman spectra alone; and 23Au + 22Bu, seen in infrared spectra alone.", "Only a few kinds of bond are examined in naming a mode's motion, so it may also stretch others.", "The lines are at their harmonic, transverse frequencies. Stability away from Γ wasn't calculated. Intensities are areas, averaged over directions and for a mole of the formula as it's written. A relative one has the largest as 100, and is null where symmetry forbids the line. Brackets give the direction of the field that is absorbed. Only the main shares of the kinetic energy are given.", "The remaining notes are on the crystal's structure and ground state.", "The gap in r²SCAN is typically 20 to 30% too narrow, by our tests."], "structure": {"cell": {"a": 6.755, "b": 9.21, "c": 11.32, "beta": 125.57}, "sites": [["Rb", "4e", 0.1089, 0.2226, 0.2239], ["Rb", "4e", 0.293, 0.5257, 0.0458], ["Rb", "4e", 0.4801, 0.1477, 0.0915], ["Si", "4e", 0.1666, 0.6316, 0.6234], ["O", "2a", 0, 0, 0], ["O", "4e", 0.0039, 0.2234, 0.4346], ["O", "4e", 0.2296, 0.5779, 0.7789], ["O", "4e", 0.4116, 0.6555, 0.6288]], "relaxed_in": "r²SCAN", "starting_structure": "a measured one from the Crystallography Open Database"}, "values": {"infrared_active_lines": 45, "strongest_line_cm-1": 901, "its_intensity_km_per_mol": 1293, "total_intensity_km_per_mol": 6631, "highest_polar_longitudinal_frequency_cm-1": 969, "lines": [{"frequency_cm-1": 41, "symmetry": "Au (∥ b)", "relative_intensity": 0, "raman_active": false, "kinetic_energy": "Rb 81%, O 18%"}, {"frequency_cm-1": 51, "symmetry": "Ag", "relative_intensity": null, "raman_active": true, "kinetic_energy": "Rb 86%"}, {"frequency_cm-1": 55, "symmetry": "Bg", "relative_intensity": null, "raman_active": true, "kinetic_energy": "Rb 96%"}, {"frequency_cm-1": 57, "symmetry": "Bu (⊥ b)", "relative_intensity": 0, "raman_active": false, "kinetic_energy": "Rb 95%"}, {"frequency_cm-1": 59, "symmetry": "Au (∥ b)", "relative_intensity": 0, "raman_active": false, "kinetic_energy": "Rb 91%"}, {"frequency_cm-1": 60, "symmetry": "Ag", "relative_intensity": null, "raman_active": true, "kinetic_energy": "Rb 94%"}, {"frequency_cm-1": 64, "symmetry": "Bg", "relative_intensity": null, "raman_active": true, "kinetic_energy": "Rb 98%"}, {"frequency_cm-1": 64, "symmetry": "Bu (⊥ b)", "relative_intensity": 2, "raman_active": false, "kinetic_energy": "Rb 79%, O 20%"}, {"frequency_cm-1": 70, "symmetry": "Au (∥ b)", "relative_intensity": 0, "raman_active": false, "kinetic_energy": "Rb 85%"}, {"frequency_cm-1": 74, "symmetry": "Ag", "relative_intensity": null, "raman_active": true, "kinetic_energy": "Rb 90%"}, {"frequency_cm-1": 74, "symmetry": "Au (∥ b)", "relative_intensity": 0, "raman_active": false, "kinetic_energy": "Rb 95%"}, {"frequency_cm-1": 75, "symmetry": "Bg", "relative_intensity": null, "raman_active": true, "kinetic_energy": "Rb 81%"}, {"frequency_cm-1": 79, "symmetry": "Ag", "relative_intensity": null, "raman_active": true, "kinetic_energy": "Rb 94%"}, {"frequency_cm-1": 79, "symmetry": "Au (∥ b)", "relative_intensity": 0, "raman_active": false, "kinetic_energy": "Rb 95%"}, {"frequency_cm-1": 80, "symmetry": "Bu (⊥ b)", "relative_intensity": 0, "raman_active": false, "kinetic_energy": "Rb 89%"}, {"frequency_cm-1": 83, "symmetry": "Bg", "relative_intensity": null, "raman_active": true, "kinetic_energy": "Rb 91%"}, {"frequency_cm-1": 83, "symmetry": "Bu (⊥ b)", "relative_intensity": 6, "raman_active": false, "kinetic_energy": "Rb 84%"}, {"frequency_cm-1": 85, "symmetry": "Bg", "relative_intensity": null, "raman_active": true, "kinetic_energy": "Rb 96%"}, {"frequency_cm-1": 88, "symmetry": "Au (∥ b)", "relative_intensity": 0, "raman_active": false, "kinetic_energy": "Rb 87%"}, {"frequency_cm-1": 88, "symmetry": "Ag", "relative_intensity": null, "raman_active": true, "kinetic_energy": "Rb 97%"}, {"frequency_cm-1": 92, "symmetry": "Bu (⊥ b)", "relative_intensity": 3, "raman_active": false, "kinetic_energy": "Rb 80%, O 17%"}, {"frequency_cm-1": 93, "symmetry": "Ag", "relative_intensity": null, "raman_active": true, "kinetic_energy": "Rb 91%"}, {"frequency_cm-1": 94, "symmetry": "Bu (⊥ b)", "relative_intensity": 1, "raman_active": false, "kinetic_energy": "Rb 51%, O 47%"}, {"frequency_cm-1": 96, "symmetry": "Ag", "relative_intensity": null, "raman_active": true, "kinetic_energy": "Rb 98%"}, {"frequency_cm-1": 97, "symmetry": "Bg", "relative_intensity": null, "raman_active": true, "kinetic_energy": "Rb 94%"}, {"frequency_cm-1": 100, "symmetry": "Au (∥ b)", "relative_intensity": 1, "raman_active": false, "kinetic_energy": "Rb 79%, O 16%"}, {"frequency_cm-1": 104, "symmetry": "Ag", "relative_intensity": null, "raman_active": true, "kinetic_energy": "Rb 87%"}, {"frequency_cm-1": 106, "symmetry": "Bg", "relative_intensity": null, "raman_active": true, "kinetic_energy": "Rb 98%"}, {"frequency_cm-1": 108, "symmetry": "Au (∥ b)", "relative_intensity": 0, "raman_active": false, "kinetic_energy": "O 58%, Rb 39%"}, {"frequency_cm-1": 108, "symmetry": "Bu (⊥ b)", "relative_intensity": 1, "raman_active": false, "kinetic_energy": "Rb 81%, O 18%"}, {"frequency_cm-1": 114, "symmetry": "Bu (⊥ b)", "relative_intensity": 5, "raman_active": false, "kinetic_energy": "Rb 81%"}, {"frequency_cm-1": 115, "symmetry": "Ag", "relative_intensity": null, "raman_active": true, "kinetic_energy": "Rb 88%"}, {"frequency_cm-1": 116, "symmetry": "Bg", "relative_intensity": null, "raman_active": true, "kinetic_energy": "Rb 99%"}, {"frequency_cm-1": 117, "symmetry": "Au (∥ b)", "relative_intensity": 0, "raman_active": false, "kinetic_energy": "Rb 81%"}, {"frequency_cm-1": 129, "symmetry": "Bg", "relative_intensity": null, "raman_active": true, "kinetic_energy": "Rb 92%"}, {"frequency_cm-1": 130, "symmetry": "Ag", "relative_intensity": null, "raman_active": true, "kinetic_energy": "O 65%, Rb 27%", "motion": "turns Si₂O₇ groups"}, {"frequency_cm-1": 136, "symmetry": "Bu (⊥ b)", "relative_intensity": 3, "raman_active": false, "kinetic_energy": "O 71%, Rb 21%"}, {"frequency_cm-1": 136, "symmetry": "Bg", "relative_intensity": null, "raman_active": true, "kinetic_energy": "O 67%, Rb 24%", "motion": "turns Si₂O₇ groups"}, {"frequency_cm-1": 137, "symmetry": "Au (∥ b)", "relative_intensity": 3, "raman_active": false, "kinetic_energy": "O 64%, Rb 18%, Si 18%"}, {"frequency_cm-1": 139, "symmetry": "Bu (⊥ b)", "relative_intensity": 13, "raman_active": false, "kinetic_energy": "O 51%, Rb 40%"}, {"frequency_cm-1": 150, "symmetry": "Au (∥ b)", "relative_intensity": 16, "raman_active": false, "kinetic_energy": "O 58%, Si 24%, Rb 18%", "motion": "shifts Si₂O₇ groups"}, {"frequency_cm-1": 157, "symmetry": "Bu (⊥ b)", "relative_intensity": 19, "raman_active": false, "kinetic_energy": "O 58%, Rb 23%, Si 19%", "motion": "shifts Si₂O₇ groups"}, {"frequency_cm-1": 158, "symmetry": "Au (∥ b)", "relative_intensity": 3, "raman_active": false, "kinetic_energy": "O 70%, Rb 21%"}, {"frequency_cm-1": 159, "symmetry": "Ag", "relative_intensity": null, "raman_active": true, "kinetic_energy": "O 61%, Rb 24%", "motion": "turns Si₂O₇ groups"}, {"frequency_cm-1": 165, "symmetry": "Au (∥ b)", "relative_intensity": 7, "raman_active": false, "kinetic_energy": "O 65%, Rb 21%"}, {"frequency_cm-1": 166, "symmetry": "Bg", "relative_intensity": null, "raman_active": true, "kinetic_energy": "O 59%, Rb 26%", "motion": "turns Si₂O₇ groups"}, {"frequency_cm-1": 170, "symmetry": "Bu (⊥ b)", "relative_intensity": 9, "raman_active": false, "kinetic_energy": "O 71%, Si 17%"}, {"frequency_cm-1": 189, "symmetry": "Bg", "relative_intensity": null, "raman_active": true, "kinetic_energy": "O 90%", "motion": "turns Si₂O₇ groups"}, {"frequency_cm-1": 190, "symmetry": "Ag", "relative_intensity": null, "raman_active": true, "kinetic_energy": "O 73%, Rb 21%", "motion": "turns Si₂O₇ groups"}, {"frequency_cm-1": 193, "symmetry": "Bu (⊥ b)", "relative_intensity": 7, "raman_active": false, "kinetic_energy": "O 81%", "motion": "bends Si₂O₇ groups"}, {"frequency_cm-1": 198, "symmetry": "Au (∥ b)", "relative_intensity": 5, "raman_active": false, "kinetic_energy": "O 81%", "motion": "bends Si₂O₇ groups"}, {"frequency_cm-1": 279, "symmetry": "Ag", "relative_intensity": null, "raman_active": true, "kinetic_energy": "O 85%", "motion": "bends Si₂O₇ groups"}, {"frequency_cm-1": 289, "symmetry": "Bg", "relative_intensity": null, "raman_active": true, "kinetic_energy": "O 91%", "motion": "bends Si₂O₇ groups"}, {"frequency_cm-1": 291, "symmetry": "Ag", "relative_intensity": null, "raman_active": true, "kinetic_energy": "O 92%", "motion": "bends Si₂O₇ groups"}, {"frequency_cm-1": 302, "symmetry": "Ag", "relative_intensity": null, "raman_active": true, "kinetic_energy": "O 93%", "motion": "bends Si₂O₇ groups"}, {"frequency_cm-1": 307, "symmetry": "Bg", "relative_intensity": null, "raman_active": true, "kinetic_energy": "O 86%", "motion": "bends Si₂O₇ groups"}, {"frequency_cm-1": 313, "symmetry": "Bg", "relative_intensity": null, "raman_active": true, "kinetic_energy": "O 82%, Si 18%", "motion": "bends Si₂O₇ groups"}, {"frequency_cm-1": 351, "symmetry": "Au (∥ b)", "relative_intensity": 0, "raman_active": false, "kinetic_energy": "O 99%", "motion": "bends Si₂O₇ groups"}, {"frequency_cm-1": 352, "symmetry": "Bu (⊥ b)", "relative_intensity": 1, "raman_active": false, "kinetic_energy": "O 100%", "motion": "bends Si₂O₇ groups"}, {"frequency_cm-1": 360, "symmetry": "Au (∥ b)", "relative_intensity": 0, "raman_active": false, "kinetic_energy": "O 100%", "motion": "bends Si₂O₇ groups"}, {"frequency_cm-1": 364, "symmetry": "Bu (⊥ b)", "relative_intensity": 0, "raman_active": false, "kinetic_energy": "O 99%", "motion": "bends Si₂O₇ groups"}, {"frequency_cm-1": 448, "symmetry": "Ag", "relative_intensity": null, "raman_active": true, "kinetic_energy": "O 73%, Si 27%", "motion": "bends Si₂O₇ groups"}, {"frequency_cm-1": 451, "symmetry": "Bg", "relative_intensity": null, "raman_active": true, "kinetic_energy": "O 76%, Si 23%", "motion": "bends Si₂O₇ groups"}, {"frequency_cm-1": 463, "symmetry": "Ag", "relative_intensity": null, "raman_active": true, "kinetic_energy": "O 77%, Si 23%", "motion": "bends Si₂O₇ groups"}, {"frequency_cm-1": 466, "symmetry": "Bg", "relative_intensity": null, "raman_active": true, "kinetic_energy": "O 78%, Si 22%", "motion": "bends Si₂O₇ groups"}, {"frequency_cm-1": 473, "symmetry": "Bu (⊥ b)", "relative_intensity": 29, "raman_active": false, "kinetic_energy": "O 62%, Si 37%", "motion": "bends Si₂O₇ groups"}, {"frequency_cm-1": 476, "symmetry": "Au (∥ b)", "relative_intensity": 30, "raman_active": false, "kinetic_energy": "O 66%, Si 34%", "motion": "bends Si₂O₇ groups"}, {"frequency_cm-1": 481, "symmetry": "Bu (⊥ b)", "relative_intensity": 12, "raman_active": false, "kinetic_energy": "O 79%, Si 20%", "motion": "bends Si₂O₇ groups"}, {"frequency_cm-1": 488, "symmetry": "Au (∥ b)", "relative_intensity": 3, "raman_active": false, "kinetic_energy": "O 74%, Si 26%", "motion": "bends Si₂O₇ groups"}, {"frequency_cm-1": 497, "symmetry": "Au (∥ b)", "relative_intensity": 0, "raman_active": false, "kinetic_energy": "O 80%, Si 19%", "motion": "bends Si₂O₇ groups"}, {"frequency_cm-1": 500, "symmetry": "Bu (⊥ b)", "relative_intensity": 2, "raman_active": false, "kinetic_energy": "O 76%, Si 24%", "motion": "bends Si₂O₇ groups"}, {"frequency_cm-1": 597, "symmetry": "Ag", "relative_intensity": null, "raman_active": true, "kinetic_energy": "Si 60%, O 40%", "motion": "stretches Si–O symmetrically"}, {"frequency_cm-1": 607, "symmetry": "Bg", "relative_intensity": null, "raman_active": true, "kinetic_energy": "Si 55%, O 44%", "motion": "stretches Si–O symmetrically"}, {"frequency_cm-1": 797, "symmetry": "Bu (⊥ b)", "relative_intensity": 25, "raman_active": false, "kinetic_energy": "O 85%", "motion": "stretches Si–O"}, {"frequency_cm-1": 797, "symmetry": "Au (∥ b)", "relative_intensity": 28, "raman_active": false, "kinetic_energy": "O 85%", "motion": "stretches Si–O"}, {"frequency_cm-1": 860, "symmetry": "Ag", "relative_intensity": null, "raman_active": true, "kinetic_energy": "O 75%, Si 25%", "motion": "stretches Si–O symmetrically"}, {"frequency_cm-1": 861, "symmetry": "Bg", "relative_intensity": null, "raman_active": true, "kinetic_energy": "O 75%, Si 25%", "motion": "stretches Si–O symmetrically"}, {"frequency_cm-1": 901, "symmetry": "Bu (⊥ b)", "relative_intensity": 100, "raman_active": false, "kinetic_energy": "O 53%, Si 47%", "motion": "stretches Si–O antisymmetrically"}, {"frequency_cm-1": 904, "symmetry": "Ag", "relative_intensity": null, "raman_active": true, "kinetic_energy": "O 53%, Si 47%", "motion": "stretches Si–O antisymmetrically"}, {"frequency_cm-1": 905, "symmetry": "Au (∥ b)", "relative_intensity": 22, "raman_active": false, "kinetic_energy": "O 54%, Si 46%", "motion": "stretches Si–O antisymmetrically"}, {"frequency_cm-1": 907, "symmetry": "Bg", "relative_intensity": null, "raman_active": true, "kinetic_energy": "O 53%, Si 47%", "motion": "stretches Si–O antisymmetrically"}, {"frequency_cm-1": 911, "symmetry": "Ag", "relative_intensity": null, "raman_active": true, "kinetic_energy": "O 53%, Si 47%", "motion": "stretches Si–O antisymmetrically"}, {"frequency_cm-1": 914, "symmetry": "Au (∥ b)", "relative_intensity": 46, "raman_active": false, "kinetic_energy": "O 54%, Si 46%", "motion": "stretches Si–O antisymmetrically"}, {"frequency_cm-1": 917, "symmetry": "Bu (⊥ b)", "relative_intensity": 77, "raman_active": false, "kinetic_energy": "O 53%, Si 47%", "motion": "stretches Si–O antisymmetrically"}, {"frequency_cm-1": 936, "symmetry": "Au (∥ b)", "relative_intensity": 11, "raman_active": false, "kinetic_energy": "O 87%", "motion": "stretches Si–O antisymmetrically"}, {"frequency_cm-1": 936, "symmetry": "Bu (⊥ b)", "relative_intensity": 20, "raman_active": false, "kinetic_energy": "O 88%", "motion": "stretches Si–O antisymmetrically"}, {"frequency_cm-1": 945, "symmetry": "Bg", "relative_intensity": null, "raman_active": true, "kinetic_energy": "O 54%, Si 46%", "motion": "stretches Si–O antisymmetrically"}]}, "ground_state": {"method": "r²SCAN", "program": "dft", "energy_above_hull_meV_per_atom": 0, "magnetic_order": "none"}, "notes_on_the_results": {"notes": ["The Born charges, as means over directions and each element's atoms, are 1.21 for Rb, 2.80 for Si and −1.84 for O. A line's dipole needn't follow from the mean Born charges, since their principal values run from −3.45 to −1.12 for O."]}, "run_times": {"this_property": ["r²SCAN DFPT Γ-point phonons, permittivity and Born charges with their ground state (30 atoms, 16 k-points, further k-points of its own for the field's response): 81 s on 16 vCPUs (AMD EPYC)."]}}